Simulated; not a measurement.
{"fragment": "CH2CHCH2", "formula": "C3H5", "covered_by": "Ni*, 18 in the cell, or 15.6 a nm²", "face": "NiSi₂(111)", "about": "Part of a network of reactions for the thermal atomic layer deposition of NiSi2 on itself. The slab was cut from the crystal at rev-vdW-DF2's lattice (a = 5.437 Å), and is 10.9 Å thick, with its lowest 50% of atoms held and Si outermost. In rev-vdW-DF2 it had the lowest surface energy of 18 endings of 9 low-index faces that aren't polar, each in its smallest cell, at chemical potentials midway between those of the film's equilibria with its two neighbouring solids. In rev-vdW-DF2's tests of this slab with Cl, CO and an adatom, a finer k-mesh than the energies' moved an energy of adsorption by up to 0.02 eV (2.5%), a wider cell (where the site was the same) by 0.009 eV (1.1%), and more held layers by 0.01 eV (1.2%), where the percentages are of those energies' mean size.", "method": "Plane-wave PAW DFT in our DFT code. rev-vdW-DF2 made the structures and vibrations, from starts that learned potentials proposed, and r²SCAN+rVV10, optB88-vdW and RPBE are single points on those structures. optB88-vdW is close kin to rev-vdW-DF2, so their agreement shows little. RPBE has no dispersion, so it binds large fragments too weakly, to the slab and to each other. A star marks what is adsorbed. Energies are electronic, with no zero-point energy unless they say so. PET-MAD ran with D3 dispersion. The slab is Ni36Si72, with its lowest 54 atoms held, in a cell of 1.15 nm² by 27.5 Å, with a dipole correction. Its k-mesh is 2×2 shifted for structures and 3×3 shifted for energies, which are extrapolated from a Gaussian smearing of 0.2 eV. Each energy had a search for lower electronic states. rev-vdW-DF2's also tested for a magnet, and the other methods have spin only where it found one. But r²SCAN+rVV10, which favours magnets, was tried with spin on this layer in any case. In a bond or a structure the slab's atoms are marked (s) and the layer's (l), and z is from the slab's highest atom under the layer alone. Atoms count as bonded within 1.22 times the sum of their covalent radii plus 0.1 Å, and hollows of different stacking aren't told apart. Wavenumbers are with the slab held still, so by the reduced mass the stretch of a bond to one of its atoms is too low, by up to about half where that atom is much the lighter. The layer is held still too, so the stretch of a heavy atom's bond to one of its light atoms can be several times too low. The layer serves as the surface. Its atoms stay near their places in the lowest arrangement found in which all touch the slab, and none of the slab's moves by over about 1.8 Å. Each energy is taken against that layer alone. Whatever the equation names is added to the whole layer. Whether such a layer would form, or last at a process's temperature, isn't tested here.", "the_layer_alone_in_rev-vdW-DF2": {"copies_by_their_bonds": {"Ni to 3 Ni and 4 Si": 9, "Ni to 1 Ni and 3 Si": 9}, "contacts_of_bonding_length_between_copies": {"Ni–Ni": 27}, "it_rebuilds_the_face": "It moves atoms of the slab by up to about 1.4 Å."}, "known_errors": ["Against 9 binding energies of H, O and small molecules on Ru, Rh and Ir, derived from measurements, the mean absolute error was 0.33 eV (29% of the mean size) in rev-vdW-DF2, 0.49 (43%) in r²SCAN+rVV10, 0.33 (29%) in optB88-vdW and 0.29 (25%) in RPBE. In rev-vdW-DF2, all of them were too strong. RPBE's error is mostly that of NH₃ and two alkanes, which it binds too weakly or not at all. In rev-vdW-DF2, 7 differences between them of over 0.2 eV (0.61 on average) were 25% off, and 100% had the right sign. So rev-vdW-DF2 missed our pass mark (0.2 eV and 25%, with differences under 50% off and 85% right in sign). Trends between faces are barely tested. No measured case had a halogen, a precursor or a large ligand, or was on Mo or a compound.", "That check is of clean faces. Among spectators only two values were checked, water's binding among O on Ru and CO's barrier to burning among O on Rh (with 0.44 of a layer, against the measured 0.5), and the mean absolute error was 0.18 eV (20% of the mean size) in rev-vdW-DF2, 0.33 (37%) in r²SCAN+rVV10, 0.18 (21%) in optB88-vdW and 0.27 (30%) in RPBE. These are too few for a pass.", "A lower arrangement may exist. A fragment that is no step's reactant has seldom had such a start.", "Of 161 random states and tops on covered faces, a search twice as long from another seed found one lower by over 0.1 eV for 29 (18%), by 1.12 eV at most, and only a higher one for 25. It found one for 1 of the 2 that had none.", "In 14 random cases with no spin in the narrower cells, VASP's r²SCAN+rVV10 gave the saddles' heights over their two ends within 0.008 eV of this program's on average (1.0% of their mean size), and 0.04 eV at worst."], "search": "The learned potential PET-MAD relaxed 112 starts, and then 64 changes to the lowest. Another learned potential relaxed the lowest again, with more starts. DFT relaxed 5 of the proposed structures.", "reaction": "3 CH4(g) → CH2CHCH2* + 3.5 H2(g)", "its_energy_eV": {"covered": {"rev-vdW-DF2": 2.35, "r²SCAN+rVV10": 2.5, "optB88-vdW": 2.36, "RPBE": 3.45, "range": "1.10 eV, 41% of their mean size (0.15 eV without RPBE)", "signs": "agree"}, "clean": {"rev-vdW-DF2": 2.2, "r²SCAN+rVV10": 2.42, "optB88-vdW": 2.13, "RPBE": 3.16}}, "rise_from_the_clean_face_eV": {"rev-vdW-DF2": 0.15, "r²SCAN+rVV10": 0.08, "optB88-vdW": 0.23, "RPBE": 0.28, "range": "0.20 eV, 108% of their mean size (0.15 eV without RPBE)", "signs": "agree"}, "in_rev-vdW-DF2": {"bonded": "C to 1 Ni (×3)", "bonded_on_the_clean_face": "C to 1 Si (×3)", "bonds_to_the_slab_Å": {"C1–Ni(l)": [2.01], "C4–Ni(l)": [2.24], "C6–Ni(l)": [2.05]}, "own_bonds_Å": {"C1–H2": 1.1, "C1–H3": 1.1, "C1–C4": 1.46, "C4–H5": 1.1, "C4–C6": 1.4, "C6–H7": 1.09, "C6–H8": 1.09}, "bader_charge_e": -0.22, "bader_charges_e": {"C1": -0.16, "H2": 0.03, "H3": 0.01, "C4": -0.07, "H5": 0.03, "C6": -0.14, "H7": 0.04, "H8": 0.03}, "work_function_eV": {"the_layer_alone": 4.96, "with_it": 4.6}, "wavenumbers_cm-1": "86 108 118 272 340 383 468 569 690 834 901 918 940 963 1168 1225 1352 1409 1470 2933 3003 3023 3024 3108", "structure_Å": "C1 0.00 0.00 2.39; H2 0.75 0.60 2.94; H3 0.07 -1.06 2.66; C4 -1.35 0.55 2.51; H5 -1.40 1.64 2.63; C6 -2.53 -0.17 2.69; H7 -3.41 0.33 3.10; H8 -2.49 -1.26 2.83; Ni(l) 0.95 0.27 0.64; Ni(l) -2.63 0.29 0.69"}, "run_times": ["a search for a fragment's layers with the learned potential PET-MAD (135 atoms): 3,081 s on 16 vCPUs (AMD EPYC).", "anneals by molecular dynamics, and relaxations with a learned potential, and not DFT (126 atoms): 50 s on one shared H100.", "relaxations with a learned potential, and not DFT, 2 runs (126 to 134 atoms): 1 to 18 s each on one shared H100.", "rev-vdW-DF2 relaxation of a slab in our DFT code, 8 runs (126 to 134 atoms): 63 to 727 s each on 16 vCPUs (AMD EPYC, Intel Xeon).", "rev-vdW-DF2 single point on a slab in our DFT code, with a search for lower electronic states, 3 runs (126 to 134 atoms): 46 to 551 s each on 16 vCPUs (AMD EPYC, Intel Xeon).", "a search for a fragment's poses with the learned potential PET-MAD (134 atoms): 763 s on 16 vCPUs (Intel Xeon).", "r²SCAN+rVV10 single point on a slab in our DFT code, with a search for lower electronic states, 2 runs (126 to 134 atoms): 280 to 319 s each on 16 vCPUs (AMD EPYC).", "optB88-vdW single point on a slab in our DFT code, with a search for lower electronic states, 2 runs (126 to 134 atoms): 74 to 78 s each on 16 vCPUs (AMD EPYC).", "RPBE single point on a slab in our DFT code, with a search for lower electronic states, 2 runs (126 to 134 atoms): 66 to 69 s each on 16 vCPUs (AMD EPYC).", "r²SCAN+rVV10 single point on a slab in our DFT code, with a search for lower electronic states, 2 runs (126 to 134 atoms): 389 to 407 s each on 32 vCPUs (AMD EPYC).", "rev-vdW-DF2 force constants of an adsorbate by finite differences in our DFT code, 2 runs (134 atoms): 1,102 to 1,384 s each on 16 vCPUs (Intel Xeon)."]}